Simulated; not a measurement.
{"formula": "LuTeCl", "space_group": "Pmmn", "property": "refractive index and optical absorption", "method": {"name": "r²SCAN+rVV10 by independent particles, moved to HSE06's gap, without excitons, local fields, phonons or spin–orbit coupling", "program": "dft", "known_error": "In our tests on 54 crystals with direct gaps over 1.2 eV, it missed the refractive index measured below the gap by 3% on average, while Abbe numbers were about a quarter too high, and absorption near the edge was often only half the measured."}, "notes": ["Local fields would lower the index and the absorption most for light polarised perpendicular to its layers. In our tests on four layered semiconductors, that index less the one within the layers was 0.2 to 0.6 too high, so a large birefringence may be half the real one, and a small one many times too small or of the wrong sign. If p, d or f levels of Te form a band edge, spin–orbit coupling mixes them, which can brighten a weak or forbidden transition, though not one that parity forbids, and can shrink the spread between polarisations.", "The onsets share the error of HSE06's gap. In our tests on 150 semiconductors to which it gave 1 to 4 eV, HSE06 missed the measured gap by 0.3 eV on average, and was up to about 1 eV too narrow in ionic ones.", "The remaining notes are on the crystal's structure and ground state.", "The gap in r²SCAN+rVV10 is typically 20 to 30% too narrow, by our tests."], "caution": "Some of these results are doubtful; see the notes after them.", "values": {"refractive_index_at_long_wavelengths": 2.39, "electronic_permittivity": 5.71, "refractive_index_at_589_nm": 2.6, "refractive_index_at_589_nm_by_polarisation": {"along a": 2.58, "along b": 2.88, "along c": 2.31}, "birefringence_at_long_wavelengths": 0.387, "birefringence_at_589_nm": 0.567, "abbe_number": null, "onset_of_direct_absorption_at_1_per_μm_eV": 2.88, "onset_above_band_gap_eV": 1.1, "onset_of_direct_absorption_at_10_per_μm_eV": 3.2, "direct_absorption_at_589_nm_per_μm": 0, "efficiency_of_an_ideal_solar_cell_0.5_μm_thick_by_direct_absorption_percent": 3.7}, "structure": {"origin_choice": 2, "cell": {"a": 4.04, "b": 5.956, "c": 7.769}, "sites": [["Lu", "2a", 0.25, 0.25, 0.1518], ["Te", "2b", 0.25, 0.75, 0.1373], ["Cl", "2b", 0.25, 0.75, 0.6363]], "relaxed_in": "r²SCAN+rVV10", "starting_structure": "a guess, made by putting other elements into a structure that a learned potential had relaxed, and scaling its cell"}, "ground_state": {"method": "r²SCAN+rVV10", "program": "dft", "energy_above_hull_meV_per_atom": 40, "magnetic_order": "none"}, "notes_on_the_results": {"notes": ["Every transition is moved up by 0.43 eV, which makes the least direct gap 2.10 eV, as in HSE06. The band gap in HSE06 is 1.79 eV, and without phonons nothing is absorbed between the two.", "The transition across r²SCAN+rVV10's least direct gap, at Γ, is forbidden or nearly so: its Kane energy 2|p|²/m is under 0.01 eV. The first transition at that point whose mean Kane energy is 1 eV or more lies 0.81 eV higher.", "Direct absorption that is under 1 per μm, but can still matter in a thick piece, begins at the least direct gap of 2.10 eV.", "Some polarisation reaches 1 per μm at 2.87 eV, and at 3.36 eV all of them do, a spread of 0.49 eV. By axis, it is first reached at 3.02 eV along a, 2.87 eV along b and 3.36 eV along c.", "Up to 9 eV, the mean ε₂, smoothed by 0.1 eV, has peaks of 8.7 at 3.6 eV, 6.6 at 7.0 eV and 7.2 at 7.8 eV.", "The mean index rises by 0.2172 from 656 to 486 nm, for an Abbe number of 7.4, which doesn't count, since the crystal absorbs at or near those wavelengths.", "Sunlight (AM1.5G) offers 20.0 mA/cm² above the band gap of 1.79 eV, of which a film 500 nm thick on a mirror, with no reflection at its front, absorbs 2.8 by direct transitions. With only the radiative loss of a perfect absorber with that gap, a film's efficiency would be 3.7%. With so indirect a gap a real film also absorbs with a phonon's help, as silicon does, and could be far more efficient.", "Spin–orbit coupling, which is left out, narrows the least direct gap by 0.09 eV, and may move the onsets by as much."]}, "run_times": {"this_property": ["HSE06 single point with band energies (6 atoms, 108 k-points, bands at 2 k-points): 39 s on 16 vCPUs (Intel Xeon).", "r²SCAN+rVV10 single point with independent-particle optics (6 atoms, 96 k-points, 48-point k-mesh for the optics, 92 bands, k·p interpolation between the k-points): 68 s on 4 vCPUs (Intel Xeon).", "r²SCAN+rVV10 single point with independent-particle optics (6 atoms, 96 k-points, 1 k-point for the optics, 23 empty bands): 26 s on 4 vCPUs (Intel Xeon).", "Together these used 17 vCPU-minutes."]}}